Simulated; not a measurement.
{"formula": "SrCaSn", "space_group": "Pnma", "property": "point defect", "of": {"defect": "interstitial H"}, "method": {"name": "r²SCAN supercell at one k-point, searched from several starting structures in PBEsol, corrected for its size, and set against HSE06's band edges", "program": "VASP 6.6.1, with our DFT code for the band edges and the permittivity, and pydefect 0.10.1 for the correction", "known_error": "Hydrogen's levels were 0.07 eV from measured ones on average in eight semiconductors; formation energies were 0.5 eV off for Schottky and Frenkel pairs, nearly all in halides, and a like calculation of neutral oxygen vacancies was 0.8 eV off."}, "notes": ["Charges from +1 to −1 were calculated, in a supercell of 48 atoms whose images lie 12.8 Å apart. There, at one mean-value k-point, away from Γ, VASP relaxed eleven defect structures with PBEsol, and then, with r²SCAN, the best at each charge that the defect held. A relaxation stops, often at its first step in the second functional, once it is predicted to gain under 4 meV more in the first or 8 meV in the second, and that gain is counted. One that runs out of steps may have up to 50 meV left. The size correction (after Kumagai and Oba) uses a static permittivity of 22 to 23 by axis.", "H₂ is taken as no richer than at 1000 K and 1 bar, and all else is at 0 K."], "caution": "Some of these results are doubtful; see the notes after them.", "values": {"host_band_gap_eV": 0.67, "stable_charges": [1, -1], "further_charges_may_be_stable": true, "transition_levels": [{"charges": "+1/-1", "above_valence_band_eV": 0.08, "below_conduction_band_eV": 0.59}], "formation_energy_with_fermi_level_at_valence_band_top_eV": {"+1": 0.77, "-1": 0.93}, "formation_energy_with_fermi_level_in_mid_gap_eV": 0.6, "growth_for_these_energies": {"favours_the_defect": "most", "chemical_potentials_from_elements_at_0_K_eV": {"H": -0.71}, "in_equilibrium_with": ["H₂ gas at 1000 K and 1 bar"]}}, "structure": {"cell": {"a": 8.455, "b": 5.17, "c": 9.609}, "sites": [["Sr", "4c", 0.0211, 0.25, 0.1821], ["Ca", "4c", 0.1488, 0.25, 0.5714], ["Sn", "4c", 0.2652, 0.25, 0.8916]], "relaxed_in": "r²SCAN", "starting_structure": "a measured one from the Crystallography Open Database"}, "ground_state": {"method": "r²SCAN", "program": "our DFT code", "energy_above_hull_meV_per_atom": 0, "magnetic_order": "none"}, "notes_on_the_results": {"notes": ["Aligned by the mean electrostatic potential, HSE06's valence-band top lies 0.08 eV below r²SCAN's, and its conduction-band bottom 0.01 eV below r²SCAN's, whose gap is 0.59 eV with the supercell's settings. These values leave out spin–orbit coupling, which narrows the ground state's gap by 0.04 eV. Unless it is said below, a deep level stays put while those edges move, so its depth changes by that edge's shift.", "The level (+1/−1) takes more than one electron at once, but there the charge 0 lies 0.07 eV higher by a hydrogen-like estimate, so near that a negative U isn't shown.", "At a charge of +1, it has 1 Sn at 1.87 Å. At a charge of −1, it has 1 Ca at 2.18 Å and 3 Sr at 2.39 to 2.54 Å.", "The level (+1/−1) lies so near the valence-band top that the charge +1 may not be stable. Only its likeliest places were calculated, so a lower one may have been missed. Only the nearest neighbours are listed, so longer bonds may be left out.", "The remaining notes are on the crystal's structure and ground state.", "At its size, the gap in r²SCAN is typically 20 to 40% too narrow, by our tests, and can be under half the real one."]}, "run_times": {"this_property": ["Our DFT code, r²SCAN single point, 2 runs (12 atoms): 11 s (24 k-points) and 19 s (90 k-points) on 4 vCPUs (AMD EPYC).", "Our DFT code, HSE06 single point with band energies (12 atoms, 54 k-points, bands at 4 k-points): 2.5 min on 32 vCPUs (AMD EPYC).", "Our DFT code, r²SCAN single point with band energies (12 atoms, 54 k-points, bands at 4 k-points): 13 s on 4 vCPUs (AMD EPYC).", "Our DFT code, r²SCAN DFPT Γ-point phonons, permittivity and Born charges with their ground state (12 atoms, 90 k-points, further k-points of its own for the field's response): 2.3 min on 16 vCPUs (AMD EPYC).", "pydefect, finite-size charge corrections, 11 runs: 2 to 4 s each on 4 vCPUs (AMD EPYC), summing to 25 s.", "Its runs, timed or not, include those on the perfect crystal, and any on an element, but not those behind its hull of competing phases."]}}